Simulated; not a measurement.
{"formula": "Ca2Pt3InAl4", "space_group": "P-4m2", "property": "Bader charges", "method": {"name": "r²SCAN, with Bader's analysis of the density", "program": "our DFT code", "known_error": "In our tests on over 100 crystals, our DFT code's and VASP's mean charges of an element differed by 0.01 e in the median, and by about 0.3 e at most, in perchlorates, where our DFT code's match a calculation with all the electrons."}, "notes": ["Sites are numbered by element in the order of the structure's list, and are given only where an element's atoms differ by 0.05 e or more.", "A Bader charge is not an oxidation state: in a salt it's usually smaller, and in an alloy it also counts how the atoms share the space.", "Our own script averages the atoms' charges, and gives any maximum of the density on a bond between two like atoms of a non-metal or metalloid to those atoms.", "Electrons between the atoms, as in an electride, count as an atom's unless the density has a maximum there.", "The values leave out spin–orbit coupling."], "structure": {"cell": {"a": 4.244, "c": 10.864}, "sites": [["Ca", "2g", 0, 0.5, 0.2573], ["Pt", "1a", 0, 0, 0], ["Pt", "2g", 0, 0.5, 0.6258], ["In", "1b", 0.5, 0.5, 0], ["Al", "1c", 0.5, 0.5, 0.5], ["Al", "1d", 0, 0, 0.5], ["Al", "2g", 0, 0.5, 0.8528]], "relaxed_in": "r²SCAN", "starting_structure": "a calculated one from the Alexandria database"}, "values": {"mean_charges_e": {"Ca": 1.43, "Pt": -2.93, "In": -0.61, "Al": 1.64}, "charges_of_unlike_sites_e": {"Pt1": -2.2, "Pt2": -3.29, "Al1": 1.87, "Al2": 1.85, "Al3": 1.41}, "mean_basin_volumes_Å3": {"Ca": 13.9, "Pt": 35.5, "In": 25.1, "Al": 9.1}}, "ground_state": {"method": "r²SCAN", "program": "our DFT code", "energy_above_hull_meV_per_atom": 91, "magnetic_order": "none"}, "run_times": {"this_property": ["Our DFT code, r²SCAN single point with Bader charges (10 atoms, 432 k-points): 35 s on 4 vCPUs (AMD EPYC)."]}}